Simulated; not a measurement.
{"formula": "LiCrGe2O6", "space_group": "P2_1/c", "property": "the elastic constants, and the bulk, shear and Young's moduli, in HSE06", "method": {"name": "small strains in HSE06, starting from the crystal as relaxed in HSE06", "program": "dft", "run_in": "HSE06", "as_run": ["The DFT code strained the relaxed crystal in HSE06. Its stresses aren't corrected for its coarse k-mesh, since we make no such correction for a magnetic insulator."], "in_general": "The crystal is relaxed in HSE06, with D3 dispersion if its ground state is in HSE06+D3 or has layers, chains or molecules, and strained slightly along each independent direction, in its magnetic order. Each cell's atoms are relaxed on a coarse k-mesh, and r²SCAN's change of stress on a fine one corrects for that, except in magnetic, correlated or nearly gapless insulators. The moduli are Hill's means at 0 K. The DFT code relaxes the crystal and each strained cell's atoms, and gives the stresses. Our own scripts combine them and fit the constants."}, "notes": ["The DFT code strained the relaxed crystal in HSE06. Its stresses aren't corrected for its coarse k-mesh, since we make no such correction for a magnetic insulator."], "structure": {"cell": {"a": 9.521, "b": 8.747, "c": 5.362, "beta": 102.91}, "sites": [["Li", "4e", 0.2456, 0.0071, 0.4663], ["Cr", "4e", 0.2489, 0.6591, 0.4626], ["Ge", "4e", 0.0535, 0.1583, 0.8224], ["Ge", "4e", 0.4524, 0.1562, 0.2269], ["O", "4e", 0.1111, 0.1898, 0.1536], ["O", "4e", 0.1329, 0.5061, 0.2466], ["O", "4e", 0.137, 0.6679, 0.743], ["O", "4e", 0.358, 0.6681, 0.1864], ["O", "4e", 0.3828, 0.208, 0.4925], ["O", "4e", 0.3844, 0.5244, 0.6697]], "relaxed_in": "HSE06", "starting_structure": "a measured one from the Crystallography Open Database"}, "values": {"bulk_modulus_in_HSE06_in_GPa": 106, "shear_modulus_in_HSE06_in_GPa": 64, "Young's_modulus_in_HSE06_in_GPa": 161}, "notes_on_the_results": {"notes": ["Elastic constants in GPa (atoms relaxed under strains of about 1%, x along a and y in the plane of a and b): C₁₁ = 203, C₁₂ = 84.5, C₁₃ = 65.5, C₂₂ = 179, C₂₃ = 56.9, C₃₃ = 170, C₄₄ = 65.3, C₅₅ = 71.7, C₆₆ = 73.9, C₁₅ = 4.8, C₂₅ = −0.1, C₃₅ = −13.7, C₄₆ = 1.4.", "A polycrystal, by Hill's mean: bulk modulus 106 GPa, shear modulus 64.3 GPa, Young's modulus 161 GPa, Poisson's ratio 0.25."]}, "run_times": {"this_calculation": ["HSE06 relaxation in a fixed cell for the elastic constants, 6 runs (40 atoms, 16 k-points, spin-polarised): from 65 s to 2.0 min (both of those: 5 steps) on 32 vCPUs, summing to 8.6 min.", "HSE06 relaxation in a fixed cell for the elastic constants, 3 runs (40 atoms, 16 k-points, spin-polarised, 5 steps): 2.8 to 3.0 min each on 16 vCPUs, summing to 8.8 min.", "Together these used 7.0 vCPU-hours."]}}